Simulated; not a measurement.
{"formula": "Pt12InSb3", "space_group": "Fmm2", "property": "orbital make-up of the electronic states", "method": {"name": "r²SCAN, with Löwdin's projections of the states", "program": "our DFT code", "known_error": "In our tests on 61 crystals, our DFT code and VASP agreed within 0.05 eV on a centre and 1 point on a share nine times in ten, but another choice of orbitals often changes a share by 10 to 60% of itself, and typically moves a centre by 0.1 eV, or by 0.3 for an early metal's d and 0.7 for a metal's p."}, "notes": ["Our DFT code projects the states on free atoms' orbitals, made orthogonal by Löwdin's method, and our own script averages over energy, so counts and shares are approximate.", "A shell's centre is the mean energy of the middle 80% of its filled states, over all its element's atoms, and its marks are the means around their 10% and 90% points. Its count includes its share of the bonds, so a formally empty shell has one too.", "Energies are from the Fermi level, and states are counted down to −12 eV, or −17 for In 5s, In 5p, Sb 5s and Sb 5p. A shell may have gaps between its marks, so its centre is a mean and needn't be a level. Weight in a distant band can pull a mark far out, and the centre too.", "Densities of states are of both spins, and are converged to about 5%, except beside narrow peaks and in dips. Those at the Fermi level are averaged over about 0.1 eV, so beside a steep edge they take in its tail.", "The rest of the states lies in shells that aren't named, such as most elements' outer s, or in no orbital, as between the atoms. Most metals' empty p shells aren't projected on, so their neighbours' counts and shares take in part of that weight.", "These states are calculated without spin–orbit coupling, which would split In 5p, Pt 5d and Sb 5p."], "structure": {"cell": {"a": 5.61, "b": 5.665, "c": 33.893}, "sites": [["Pt", "4a", 0, 0, 0], ["Pt", "4a", 0, 0, 0.1187], ["Pt", "4a", 0, 0, 0.2402], ["Pt", "4a", 0, 0, 0.3611], ["Pt", "8b", 0.25, 0.25, 0.0591], ["Pt", "8b", 0.25, 0.25, 0.1799], ["Pt", "8b", 0.25, 0.25, 0.3009], ["Pt", "8c", 0, 0.2457, 0.9295], ["In", "4a", 0, 0, 0.7411], ["Sb", "4a", 0, 0, 0.4946], ["Sb", "4a", 0, 0, 0.6211], ["Sb", "4a", 0, 0, 0.8613]], "relaxed_in": "r²SCAN", "starting_structure": "a calculated one from the Alexandria database"}, "values": {"filled_shells": {"Pt 5d": {"electrons_per_atom": 9.0, "centre_eV": -3.51, "lower_mark_eV": -6.0, "upper_mark_eV": -1.3}, "In 5s": {"electrons_per_atom": 1.2, "centre_eV": -6.8, "lower_mark_eV": -9.4, "upper_mark_eV": -1.2}, "In 5p": {"electrons_per_atom": 2.0, "centre_eV": -5.1, "lower_mark_eV": -8.0, "upper_mark_eV": -2.3}, "Sb 5s": {"electrons_per_atom": 1.7, "centre_eV": -10.35, "lower_mark_eV": -12.5, "upper_mark_eV": -2.0}, "Sb 5p": {"electrons_per_atom": 3.0, "centre_eV": -5.74, "lower_mark_eV": -7.9, "upper_mark_eV": -2.0}}, "states_at_the_fermi_level_per_eV_per_atom": 0.36, "mean_states_per_eV_per_atom_in_ranges_from_the_fermi_level": {"−1.5 to 0 eV": 0.61, "−0.3 to 0 eV": 0.34, "0 to 0.3 eV": 0.46, "0 to 1.5 eV": 0.5}, "shares_at_the_fermi_level_percent": {"Pt 5d": 74, "Sb 5p": 13, "Sb 5s": 2, "In 5p": 1, "the rest": 9}, "states_at_the_fermi_level_per_eV_per_atom_of_its_element": {"Pt 5d": 0.36, "In 5s": 0.024, "In 5p": 0.067, "Sb 5s": 0.032, "Sb 5p": 0.26}}, "ground_state": {"method": "r²SCAN", "program": "our DFT code", "energy_above_hull_meV_per_atom": 61, "magnetic_order": "none"}, "notes_on_the_results": {"notes": ["Within 1.5 eV of the Fermi level the density of states, per eV and atom and averaged over about 0.1 eV, is highest (1.27) at the lower end of that range. Within 1.5 eV of the Fermi level it is lowest (0.34) at −0.15 eV."]}, "run_times": {"this_property": ["Our DFT code, r²SCAN single point with density of states (16 atoms, 9×9×9 k-mesh, 17×17×17 k-mesh for the density of states): 3.9 min on 16 vCPUs (AMD EPYC)."]}}